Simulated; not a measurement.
{"formula": "AgTiWO6", "space_group": "C2/c", "property": "magnetic ground state among collinear orders", "method": {"name": "r²SCAN", "program": "dft", "known_error": "On insulators without a U in our tests, it told rightly whether a magnet has a net moment or is an antiferromagnet in 124 of 135, missed measured ordered moments by 0.4 μB on average, and gave an order to 9 of 22 that really have none. Its competing phases and elements may have used any of our builds. Put on one zero, their energies agreed within 0.13 meV per atom in nine of ten, but about one magnetic run in fifty ended in another state."}, "notes": ["The moments are spins alone, and a site's is that within a sphere whose radius is about 0.4 of its atom's shortest bond.", "A label such as O2 counts that element's sites, in the structure's order.", "The values with spin–orbit coupling rest on a further run, with no atom moved and the spins started along c. All the others leave it out."], "caution": "Some of these results are doubtful; see the notes after them.", "structure": {"cell": {"a": 5.068, "b": 9.026, "c": 9.503, "beta": 92.33}, "sites": [["Ag", "4a", 0, 0, 0], ["Ti", "4e", 0, 0.3596, 0.25], ["W", "4e", 0, 0.692, 0.25], ["O", "8f", 0.148, 0.4688, 0.8581], ["O", "8f", 0.1847, 0.1581, 0.8645], ["O", "8f", 0.1995, 0.2189, 0.358]], "relaxed_in": "r²SCAN", "starting_structure": "a calculated one from the Alexandria database"}, "values": {"magnetic_order": "antiferromagnetic", "kind_of_order_is_decided_in_this_method": false, "net_moment_μB_per_formula_unit": 0.0, "site_moments_μB": {"Ag": [0.43, -0.43], "O2": [0.09, -0.09], "O1": [0.06, -0.06]}, "with_spin_orbit": {"sizes_of_spin_moments_μB": {"Ag": 0.43}}, "without_it_on_the_same_k_points": {"sizes_of_spin_moments_μB": {"Ag": 0.43}}, "list_of_orders": [{"order": "spins opposed in half of the Ag–Ag pairs at 4.69 Å and 2/3 at 5.13 Å", "energy_meV_per_magnetic_atom": -1.3}, {"order": "the ground state's order (spins opposed in all of the Ag–Ag pairs at 4.69 Å and 2/3 at 5.13 Å)", "energy_meV_per_magnetic_atom": -0.3}, {"order": "parallel spins", "energy_meV_per_magnetic_atom": 0}, {"order": "spins opposed in half of the Ag–Ag pairs at 4.69 Å and 1/3 at 5.13 Å", "energy_meV_per_magnetic_atom": 9.3}]}, "ground_state": {"method": "r²SCAN", "program": "dft", "energy_above_hull_meV_per_atom": 69}, "notes_on_the_results": {"notes": ["By their coarse meshes of k-points, the list's energies can be several meV off.", "The crystal's relaxation began in space group P-31c with 18 atoms in the primitive cell, and didn't keep that symmetry.", "The magnetic order is undecided, since the states that were compared may fill their orbitals differently. The values are for the one that ends lowest. Spins are opposed in all of the Ag–Ag pairs at 4.75 Å and in none at 5.07 Å. The spins form alternating (011) layers, 3.3 Å apart.", "This is the lowest state found from 18 collinear starts. The list's distances and energies, per Ag, are from rougher runs with fewer k-points, on the structure to which parallel spins first relaxed. With the two compared states relaxed and with the full k-points, this state lies 33 meV per Ag below parallel spins. The order that is lowest in the list ends 16.1 meV per Ag above this one. The list leaves out further states, from +6.0 up.", "This order ends lower than in the list, after a relaxation that strains the crystal by up to 2.4% and shifts atoms by up to 0.33 Å.", "The starting structure's symmetry leaves electrons in a partly filled degenerate level, which this order's lower symmetry splits. Parallel spins weren't found with it split alike, so the difference between the two isn't a coupling of spins alone.", "Without a U, the gap in r²SCAN of a compound with moments on an open d shell can be several times too narrow."]}}